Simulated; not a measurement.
{"formula": "ZnGa2GeN4", "space_group": "I-42m", "property": "point defect", "of": {"defect": "Li on Zn's site"}, "method": {"name": "HSE06 supercell at one k-point, with the atoms held where r²SCAN left them after a search in PBEsol, and corrected for its size", "program": "VASP 6.6.1, with our DFT code for the band gap and the permittivities, and pydefect 0.10.1 for the correction", "known_error": "Only two deep acceptors' levels were checked, which were 0.06 and 0.13 eV deeper than measured; it binds localised holes less deeply than our study in r²SCAN, by up to 2 eV in the widest gaps."}, "notes": ["Charges from +1 to −1 were calculated, in a supercell of 80 atoms whose images lie 10.0 Å apart. There, at one mean-value k-point, away from Γ, VASP relaxed nine defect structures with PBEsol, and then, with r²SCAN, the best at each charge that the defect held. A relaxation stops, often at its first step in the second functional, once it is predicted to gain under 4 meV more in the first or 8 meV in the second, and that gain is counted. One that runs out of steps may have up to 50 meV left. The size correction (after Kumagai and Oba) uses a static permittivity of 9.9 to 10.1 by axis.", "Only the nearest neighbours are listed, so longer bonds may be left out.", "The remaining notes are on the crystal's structure and ground state.", "The gap in r²SCAN is typically 20 to 30% too narrow, by our tests."], "caution": "Some of these results are doubtful; see the notes after them.", "structure": {"cell": {"a": 4.524, "c": 8.867}, "sites": [["Zn", "2a", 0, 0, 0], ["Ga", "4d", 0, 0.5, 0.25], ["Ge", "2b", 0, 0, 0.5], ["N", "8i", 0.234, 0.234, 0.3748]], "relaxed_in": "r²SCAN", "starting_structure": "a calculated one from the Alexandria database"}, "values": {"host_band_gap_eV": 2.99, "stable_charges": [0, -1], "further_charges_may_be_stable": true, "transition_levels": [{"charges": "0/-1", "above_valence_band_eV": 0.37, "below_conduction_band_eV": 2.62}]}, "ground_state": {"method": "r²SCAN", "program": "our DFT code", "energy_above_hull_meV_per_atom": 6, "magnetic_order": "none"}, "notes_on_the_results": {"notes": ["VASP then ran HSE06 on two of the defect's structures and on the perfect cell, with the atoms held. Those are the states that were stable in r²SCAN or might become so, and the hybrid hasn't tested any other charge. The valence-band top is the perfect cell's highest level, moved by r²SCAN's step from its k-point to the true top, and the gap of 3.0 eV is HSE06's by our DFT code.", "As the Fermi level rises through the gap, the defect's charge goes from 0 to −1. (0/−1) lies 0.37 eV above the valence-band top and 2.62 eV below the conduction-band bottom. No positive state was found to be stable in the gap (but no starting structure put a second hole into the first one's distortion).", "Counting from the valence-band top, the study from r²SCAN's energies, in the same gap, has (0/−1) at 0.48 eV. That study's energy at a charge of 0 isn't plain r²SCAN's, whose self-interaction tends to spread a carrier. The trapped hole's energy is taken from its orbital, as calculated in the same structure without that carrier.", "At a charge of −1, it has 4 N at 2.03 Å, where Zn had 4 N at 2.03 Å. At a charge of 0, with one unpaired electron and 62% of the atoms' spin on one N, it has 4 N at 1.96 to 2.38 Å, where Zn had 4 N at 2.03 Å.", "With self-interaction taken out, the study in r²SCAN traps a hole 0.48 eV from the valence-band top, at a charge of 0. Methods can differ by half an eV or more on such a carrier, even on one structure.", "HSE06 often makes so wide a gap too narrow, by a few tenths of an eV or, in the widest, by over 2 eV, so levels may lie further from one edge or both than is given, and one just inside the true gap may be missed."]}, "run_times": {"this_property": ["Our DFT code, r²SCAN single point (8 atoms, 5×5×5 k-mesh): 7 s on 4 vCPUs (AMD EPYC).", "Our DFT code, HSE06 single point (8 atoms, 5×5×5 k-mesh): 13 s on 16 vCPUs (AMD EPYC).", "Our DFT code, r²SCAN single point with band energies (8 atoms, 245 k-points, bands at 4 k-points): 8 s on 4 vCPUs (AMD EPYC).", "Our DFT code, r²SCAN DFPT Γ-point phonons, permittivity and Born charges with their ground state (8 atoms, 147 k-points, further k-points of its own for the field's response): 83 s on 4 vCPUs (Intel Xeon Platinum 8488C).", "pydefect, finite-size charge corrections, 12 runs: 2 to 3 s each on 4 vCPUs, summing to 29 s.", "Its runs, timed or not, include those on the perfect crystal, and the semilocal search for the defect's structures."]}}